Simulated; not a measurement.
{"formula": "AgAlGeO4", "space_group": "I-4", "property": "Seebeck coefficient against doping and temperature", "of": {"carriers": "electrons"}, "method": {"name": "Boltzmann equation at a constant relaxation time, on HSE06's bands with spin–orbit coupling, as our own script fitted them to its levels and r²SCAN's", "program": "The DFT code and BoltzTraP2 26.3.1", "known_error": "In our only tests with gaps over 1 eV in r²SCAN, on three oxides and TiCoSb, whose gaps reach 2.2 eV, it fell short of all 14 measured coefficients, typically by a third."}, "notes": ["BoltzTraP2 interpolated the bands from 178 k-points that symmetry leaves distinct, and misses further points near the edges by about 1 meV.", "Each mass is that of one parabolic band with as many electrons and the same conductivity or Seebeck coefficient.", "The values without an axis are for grains of all orientations side by side.", "While one sign of carrier conducts, the coefficient depends on how the relaxation time changes with energy, and not on its length. The second set of values has scattering in proportion to the density of states, which in doped crystals missed measurements by more, nearly always falling short, and sometimes had the wrong sign.", "The highest power factor is sought among the dopings of 10¹⁷ to 10²¹ per cm³ that give the coefficient the carriers' own sign, and leave the Fermi level within 0.5 eV of the gap.", "Doping only moves the Fermi level in the static crystal's bands, which is crude at 10²¹ per cm³. Phonon drag and polarons are left out, and whether the crystal can be so doped or so heated isn't calculated.", "The remaining notes are on the crystal's structure and ground state.", "r²SCAN puts Cu's and Ag's filled d levels too high, so such a compound's gap is typically 0.8 to 1.5 eV too narrow, and can close."], "caution": "Some of these results are doubtful; see the notes after them.", "values": {"net_doping_per_cm3": [1e+18, 1e+19, 1e+20, 1e+21], "seebeck_coefficient_microvolt_per_K": {"300 K": [-379, -191, -57, null], "600 K": [-469, -275, -107, null], "900 K": [-523, -326, -147, null]}, "seebeck_coefficient_with_scattering_by_density_of_states_microvolt_per_K": {"300 K": [-330, -150, -36, null], "600 K": [-421, -229, -73, null], "900 K": [-473, -278, -106, null]}, "seebeck_coefficient_by_axis_microvolt_per_K": {"a": {"300 K": [-379, -191, -57, null], "600 K": [-469, -275, -107, null], "900 K": [-523, -326, -147, null]}, "c": {"300 K": [-379, -191, -57, null], "600 K": [-469, -274, -107, null], "900 K": [-523, -326, -146, null]}}, "conductivity_over_relaxation_time_1e18_per_ohm_m_s": {"300 K": [0.068, 0.67, 6.4, null], "600 K": [0.066, 0.66, 6.3, null], "900 K": [0.064, 0.64, 6.2, null]}, "conductivity_over_relaxation_time_by_axis_1e18_per_ohm_m_s": {"a": {"300 K": [0.068, 0.68, 6.5, null], "600 K": [0.066, 0.66, 6.4, null], "900 K": [0.065, 0.65, 6.3, null]}, "c": {"300 K": [0.067, 0.66, 6.3, null], "600 K": [0.065, 0.65, 6.2, null], "900 K": [0.063, 0.63, 6.1, null]}}, "fermi_level_above_the_conduction_band_bottom_eV": {"300 K": [-0.05, 0.02, 0.18, null], "600 K": [-0.15, -0.02, 0.17, null], "900 K": [-0.28, -0.09, 0.15, null]}, "conductivity_mass_in_electron_masses": {"300 K": [0.42, 0.42, 0.44, null], "600 K": [0.43, 0.43, 0.44, null], "900 K": [0.44, 0.44, 0.45, null]}, "seebeck_mass_in_electron_masses": {"300 K": [0.41, 0.41, 0.42, null], "600 K": [0.41, 0.42, 0.42, null], "900 K": [0.42, 0.42, 0.42, null]}, "highest_power_factor_over_relaxation_time_1e10_W_per_m_K2_s": {"300 K": 2.7, "600 K": 7.4, "900 K": 13}, "doping_at_that_power_factor_per_cm3": {"300 K": 2e+19, "600 K": 7e+19, "900 K": 1e+20}, "seebeck_coefficient_at_that_power_factor_microvolt_per_K": {"300 K": -129, "600 K": -130, "900 K": -134}, "gap_of_these_bands_eV": 3.4}, "structure": {"cell": {"a": 5.059, "c": 7.82}, "sites": [["Ag", "2a", 0, 0, 0], ["Al", "2b", 0, 0, 0.5], ["Ge", "2c", 0, 0.5, 0.25], ["O", "8g", 0.1417, 0.2533, 0.3764]], "relaxed_in": "r²SCAN", "starting_structure": "a calculated one from the Alexandria database"}, "ground_state": {"method": "r²SCAN", "program": "dft", "energy_above_hull_meV_per_atom": 63, "magnetic_order": "none"}, "notes_on_the_results": {"notes": ["The bands are r²SCAN's, corrected by a fit to HSE06's own levels at 60 k-points. Near the edges the fit misses a point that is left out of it by about 1 meV, on average.", "The bands have a gap of 3.40 eV, against a gap of 2.10 eV in r²SCAN with spin–orbit coupling.", "Within 0.3 eV of their bottom, the conduction bands have minima at Γ (one valley).", "A null Seebeck coefficient at one doping is where the Fermi level would lie over 0.5 eV beyond the gap, which wasn't calculated."]}, "run_times": {"this_property": ["r²SCAN+SOC single point with band energies, 2 runs (7 atoms, 5×5×5 k-mesh): 11 s (bands at 67 k-points) and 14 s (bands at 113 k-points) on 16 vCPUs.", "r²SCAN+SOC single point with band energies, 3 runs (7 atoms, 5×5×5 k-mesh): from 20 s (bands at 14 k-points) to 22 s (bands at 21 k-points) on 4 vCPUs (Intel Xeon), summing to 62 s.", "Gaussian-process model of a hybrid's correction to the bands, 3 runs: 2 s each on 4 vCPUs (AMD EPYC), summing to 6 s.", "HSE06+SOC single point with band energies, 2 runs (7 atoms, 4×4×4 k-mesh, light settings): 81 s (bands at 26 k-points) and 2.0 min (bands at 20 k-points) on 16 vCPUs (Intel Xeon).", "BoltzTraP2, band interpolation and Boltzmann transport (7 atoms, 10 bands, 178 irreducible k-points): 8 s on 4 vCPUs (AMD EPYC).", "BoltzTraP2, band interpolation and search for valleys (7 atoms, 10 bands, 178 irreducible k-points): 3 s on 4 vCPUs (AMD EPYC).", "Together these used 65 vCPU-minutes."]}}